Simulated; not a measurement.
{"formula": "Rb2La2PaS6", "space_group": "C2/m", "property": "magnetic ordering temperature, exchange couplings and magnons", "method": {"name": "r²SCAN+rVV10 fit to collinear orders' energies, with a classical Monte Carlo", "program": "The DFT code and UppASD 6.0.2", "known_error": "Our tests had too few crystals with such spins to give its error."}, "notes": ["These values belong to the calculated collinear order, which may well not be the real one, and another order would have others.", "The couplings are from the energies of collinear orders, with the relaxed crystal held. 10 runs were made, in cells of up to 22 atoms. The k-meshes have 30 to 32 points.", "The Curie–Weiss temperature is much rougher than an ordering temperature, and can have the wrong sign where couplings compete.", "With the same couplings, quantum spins S would have mean-field and Curie–Weiss temperatures (S + 1)/S times as large as these classical ones.", "The remaining notes are on the crystal's structure and ground state.", "Few compounds of Pa have been made, so a missing competing phase is likelier than usual.", "A partly filled 5f shell has several states in r²SCAN, and a calculation can end in one that is up to 0.1 eV per atom above the lowest, with another gap and another ranking of the magnetic orders.", "r²SCAN puts the filled 5f levels of protactinium too high and the empty ones too low, so the real gap may be much wider than r²SCAN's.", "With spin–orbit coupling a gap in r²SCAN+rVV10 is usually too narrow, so it needn't be nearer the real one than the gap without.", "r²SCAN+rVV10 can choose the wrong magnetic order, or give one to a crystal that really has none."], "caution": "The crystal's structure or ground state is in some doubt; see the notes after the results.", "values": {"curie_temperature_K": null}, "structure": {"cell": {"a": 7.33, "b": 12.583, "c": 8.069, "beta": 107.76}, "sites": [["Rb", "4g", 0, 0.17, 0], ["La", "4h", 0, 0.3345, 0.5], ["Pa", "2c", 0, 0, 0.5], ["S", "4i", 0.2489, 0, 0.3069], ["S", "8j", 0.2228, 0.1606, 0.6924]], "relaxed_in": "r²SCAN+rVV10", "starting_structure": "a calculated one from the Alexandria database"}, "ground_state": {"method": "r²SCAN+rVV10", "program": "dft", "energy_above_hull_meV_per_atom": 42, "magnetic_order": "ferromagnetic", "kind_of_order_is_decided_in_this_method": false}, "notes_on_the_results": {"notes": ["Because of the f moments of Pa, none of the figures below is given as a value.", "They are fitted to E = −Σ J e·e over pairs of unit vectors, so a positive J favours parallel spins. There are 4 couplings, out to 9.1 Å, which take in those of longer bonds. Of the couplings, 1 is too small to tell from none, and taken as none. The fit misses the energies by 0.00 meV per spin, where those energies span 2.2 meV per spin. The spins are Pa 1.0 μB, by the orders' net moments. Spin–orbit coupling is left out, and the functional describes the f moments of Pa badly, so what follows may be far from the truth.", "The chief couplings in meV, each with the first atom's number of such neighbours: Pa–Pa +0.55 (4 at 7.28 Å), +0.42 (2 at 7.33 Å), +0.02 (2 at 8.07 Å).", "All of one atom's couplings add up to: Pa +3.06 meV.", "In the model this order is stable against every small turn, so no spiral, canting or other order lies lower.", "In a classical Monte Carlo (UppASD) it orders at 6.9 K, against 12 K in mean field. The Curie–Weiss temperature is +12 K for these classical spins.", "Magnons, by UppASD's linear spin-wave theory without anisotropy: their band is 9.2 meV wide, and the stiffness D of ħω = Dq² is 24 meV Å², the geometric mean of three principal values that run from 2.1 to 87. That is an exchange stiffness A of 0.03 pJ/m.", "The remaining notes are on the crystal's structure and ground state.", "The ground state's moments on protactinium are the spins alone, without the orbital moments that spin–orbit coupling brings. The real moments on protactinium, and their order, may be quite different, or they may vanish.", "The magnetic order is undecided, since the lowest states are too close to rank with confidence."]}, "run_times": {"this_property": ["r²SCAN+rVV10 single point, 10 runs (22 atoms, spin-polarised): from 10 s (30 k-points) to 38 s (32 k-points) on 16 vCPUs, summing to 3.9 min.", "UppASD, classical Heisenberg Monte Carlo temperature scan with the model's ground state and spin waves (1 spin and 4 couplings per cell, supercells of some thousands of spins): 20 s on 16 vCPUs (AMD EPYC).", "Together these used 68 vCPU-minutes."]}}